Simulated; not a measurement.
{"step": "COH* → OH* + C*", "face": "Ni₂Al₃(10-11)", "about": "Part of a network of reactions for the thermal atomic layer deposition of Ni2Al3 on itself. The slab was cut from the crystal at rev-vdW-DF2's lattice (a = 4.023, c = 4.895 Å), and is 8.5 Å thick, with its lowest 56% of atoms held and Al outermost. In rev-vdW-DF2 it had the lowest surface energy of 27 endings of 9 low-index faces that aren't polar, each in its smallest cell, at chemical potentials midway between those of the film's equilibria with its two neighbouring solids. In rev-vdW-DF2's tests of this slab with Cl, CO and an adatom, a finer k-mesh than the energies' moved an energy of adsorption by up to 0.01 eV (0.9%), a wider cell (where the site was the same) by 0.01 eV (0.9%), and more held layers by 0.04 eV (2.9%), where the percentages are of those energies' mean size.", "method": "Plane-wave PAW DFT in our DFT code. rev-vdW-DF2 made the structures and vibrations, from starts that learned potentials proposed, and r²SCAN+rVV10, optB88-vdW and RPBE are single points on those structures. optB88-vdW is close kin to rev-vdW-DF2, so their agreement shows little, and RPBE has no dispersion, so it binds large fragments too weakly. A star marks what is adsorbed. Each fragment is alone in its cell on a clean face, where a film that grows is crowded and rough. Energies are electronic, with no zero-point energy unless they say so. The slab is Al60Ni30, with its lowest 50 atoms held, in a cell of 1.21 nm² by 25 Å, with a dipole correction. Its k-mesh is 2×2 shifted for structures and 3×3 for energies, which are extrapolated from a Gaussian smearing of 0.2 eV. Each energy had a search for lower electronic states. rev-vdW-DF2's also tested for a magnet, and the other methods have spin only where it found one. Wavenumbers are with the slab held still, so by the reduced mass the stretch of a bond to one of its atoms is too low, by up to about half where that atom is much the lighter. Reactants and products are each at their lowest found, and apart, from runs that aren't among those timed here. Atoms count as bonded within 1.22 times the sum of their covalent radii plus 0.1 Å, and hollows of different stacking aren't told apart.", "search": "The learned potential PET-MAD began 18 scans and 40 guesses with the bonds half made, and refined the lowest, which it also tried at 24 other places. Another learned potential climbed from 32 copies of the lowest tops. DFT tried 2 of the lowest paths, and a lower one may exist. Moves between sites and conformers are taken to be faster than the step. One calculator jumped between all these structures, which is the likely cause of any warning on its trajectory's energy.", "known_errors": ["Against 15 barriers of small molecules on Ru, Rh, Ir and NiAl, derived from measurements (three are those of functionals that match molecular beams, one of them RPBE), the mean absolute error was 0.41 eV (46% of the mean size) in rev-vdW-DF2, 0.50 (55%) in r²SCAN+rVV10, 0.35 (39%) in optB88-vdW and 0.16 (18%) in RPBE. On average rev-vdW-DF2 put the 7 from the gas 0.56 eV (77%) too low, the 5 splittings on the surface 0.29 eV (31%) too low and the 3 recombinations 0.28 eV (22%) too high. In rev-vdW-DF2, 29 differences between them of over 0.2 eV (0.87 on average) were 58% off, and 86% had the right sign. So rev-vdW-DF2 missed our pass mark (0.2 eV and 25%, with differences under 50% off and 85% right in sign). RPBE met it. Trends between faces are barely tested. No measured case had a halogen, a precursor or a large ligand, or was on Mo or a silicide.", "A random 162 steps were searched again on PET-MAD alone, about three times as hard and from another seed. In rev-vdW-DF2 its top was over 0.1 eV lower (about 14% of a typical barrier) in 24, and that much higher in 11. Only 10 of the lower ones were converged saddles that lead to the products, and those were at most 0.5 eV lower.", "As a test of the program alone, VASP made r²SCAN+rVV10 single points on the same structures for 1099 steps of smaller fragments without spin. Its barriers differed from our DFT code's by a mean 0.004 eV (0.6% of their mean size), and by at most 0.03."], "outcome": "The top is a saddle that was converged on DFT's forces, with a negative curvature along its mode. DFT relaxations from its two sides gave the structures before and after it. Those could stop at 0.05 eV/Å, so either may be a shelf and no true minimum.", "top_above_the_reactants_eV": {"rev-vdW-DF2": 0.12, "r²SCAN+rVV10": 0.09, "optB88-vdW": 0.08, "RPBE": 0.24, "range": "0.16 eV, 121% of their mean size (0.04 eV without RPBE)"}, "reaction_energy_eV": {"rev-vdW-DF2": -2.29, "r²SCAN+rVV10": -2.54, "optB88-vdW": -2.38, "RPBE": -2.19, "range": "0.35 eV, 15% of their mean size (0.25 eV without RPBE)", "signs": "agree"}, "rates": {"about": "By transition-state theory, at kT/h over the highest in free energy of the top and the two sides, with no tunnelling, diffusion or count of equivalent paths. Where two fragments meet, a constant is per site, and is to be multiplied by both coverages. The adsorbate's atoms vibrate harmonically on a rigid slab, with imaginary modes and those under 50 cm⁻¹ raised to that, which understates the entropy of what is loosely bound.", "°C": [200, 300, 400], "forward": {"rev-vdW-DF2_zero_point_change_to_the_top_eV": -0.02, "rev-vdW-DF2_prefactor_over_the_top_at_300_°C_per_s": "1.3e+12", "log10_rate_constant_per_s": {"rev-vdW-DF2": [11.1, 11.3, 11.4], "r²SCAN+rVV10": [11.4, 11.5, 11.6], "optB88-vdW": [11.5, 11.6, 11.7], "RPBE": [9.8, 10.2, 10.5], "range": [1.7, 1.4, 1.2], "range_without_RPBE": [0.4, 0.3, 0.3]}}, "backward": {"rev-vdW-DF2_zero_point_change_to_the_top_eV": -0.03, "rev-vdW-DF2_prefactor_over_the_top_at_300_°C_per_s": "7.4e+12", "log10_rate_constant_per_s": {"rev-vdW-DF2": [-12.6, -8.1, -4.9], "r²SCAN+rVV10": [-14.9, -10.0, -6.6], "optB88-vdW": [-13.1, -8.5, -5.3], "RPBE": [-12.7, -8.2, -5.0], "range": [2.3, 1.9, 1.7], "range_without_RPBE": [2.3, 1.9, 1.7]}}}, "in_rev-vdW-DF2": {"apart": {"COH*": "C to 4 Al", "C*": "C to 4 Al", "OH*": "O to 2 Al"}, "along_the_path": {"before": {"eV_against_the_top_on_the_structures_mesh": -0.07, "parting_C1–O2_Å": 1.57, "bonded": "C to 4 Al; O to 1 Al"}, "top": {"eV_against_the_top_on_the_structures_mesh": 0.0, "parting_C1–O2_Å": 1.81, "bonded": "C to 4 Al; O to 1 Al"}, "after": {"eV_against_the_top_on_the_structures_mesh": -2.29, "parting_C1–O2_Å": 3.3, "bonded": "C to 4 Al; O to 2 Al"}}, "at_the_top": {"bonds_to_the_slab_Å": {"C1–Al(s)": [2.01, 2.03, 2.04, 2.06], "O2–Al(s)": [1.92]}, "own_bonds_Å": {"O2–H3": 0.98}, "bader_charge_e": -2.65, "bader_charges_e": {"C1": -2.07, "O2": -1.12, "H3": 0.54}, "work_function_eV": {"clean": 3.87, "with_it": 3.82}, "largest_move_of_a_slab_atom_Å": 0.26, "wavenumbers_cm-1": "304i 165 316 402 517 543 632 801 3574", "structure_Å": "C1 0.00 0.00 0.70; O2 0.60 1.18 1.92; H3 1.31 0.72 2.41; Al(s) 1.62 -0.94 -0.09; Al(s) -1.60 0.99 -0.08; Al(s) 1.00 1.71 0.12; Al(s) -1.00 -1.65 0.11"}}, "run_times": ["a search for a fragment's poses with the learned potential PET-MAD (93 atoms): 204 s on 16 vCPUs (Intel Xeon).", "a search for a step's saddles with the learned potential PET-MAD (93 atoms): 1,431 s on 16 vCPUs (AMD EPYC).", "rev-vdW-DF2 search for a saddle and its ends in our DFT code, with the learned potential PET-MAD choosing the steps (93 atoms): 505 s on 16 vCPUs (AMD EPYC).", "rev-vdW-DF2 relaxation of a slab in our DFT code (90 atoms): 31 s on 16 vCPUs (AMD EPYC).", "rev-vdW-DF2 single point on a slab in our DFT code, with a search for lower electronic states, 3 runs (90 to 93 atoms): 43 to 650 s each on 16 vCPUs (AMD EPYC, Intel Xeon).", "r²SCAN+rVV10 single point on a slab in our DFT code, with a search for lower electronic states, 2 runs (90 to 93 atoms): 135 to 185 s each on 16 vCPUs (AMD EPYC).", "optB88-vdW single point on a slab in our DFT code, with a search for lower electronic states, 2 runs (90 to 93 atoms): 32 to 99 s each on 16 vCPUs (AMD EPYC).", "RPBE single point on a slab in our DFT code, with a search for lower electronic states, 2 runs (90 to 93 atoms): 35 to 42 s each on 16 vCPUs (AMD EPYC).", "searches for saddles and their ends with a learned potential, and not DFT (93 atoms): 6 s on one shared H100.", "rev-vdW-DF2 force constants of an adsorbate by finite differences in our DFT code (93 atoms): 492 s on 16 vCPUs (Intel Xeon)."]}